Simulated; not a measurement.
{"formula": "TlYIn2I6", "space_group": "R3", "property": "Bader charges", "method": {"name": "r²SCAN+rVV10, with Bader's analysis of the density", "program": "our DFT code", "known_error": "In our tests on over 100 crystals, our DFT code's and VASP's mean charges of an element differed by 0.01 e in the median, and by about 0.3 e at most, in perchlorates, where our DFT code's match a calculation with all the electrons."}, "notes": ["A Bader charge is not an oxidation state: in a salt it's usually smaller, and in an alloy it also counts how the atoms share the space.", "Our own script averages the atoms' charges, and gives any maximum of the density on a bond between two like atoms of a non-metal or metalloid to those atoms.", "The values leave out spin–orbit coupling.", "The remaining notes are on the crystal's structure and ground state.", "The gap of a halide in r²SCAN+rVV10 is typically 25 to 35% too narrow, by our tests.", "With spin–orbit coupling a gap in r²SCAN+rVV10 is usually too narrow, so it needn't be nearer the real one than the gap without."], "caution": "The crystal's structure or ground state is in some doubt; see the notes after the results.", "structure": {"cell": {"a": 8.585, "c": 20.799}, "sites": [["Tl", "3a", 0, 0, 0], ["Y", "3a", 0, 0, 0.4867], ["In", "3a", 0, 0, 0.278], ["In", "3a", 0, 0, 0.7985], ["I", "9b", 0.0188, 0.3992, 0.2324], ["I", "9b", 0.054, 0.6673, 0.0633]], "relaxed_in": "r²SCAN+rVV10", "starting_structure": "a calculated one from the Alexandria database"}, "values": {"mean_charges_e": {"Tl": 0.62, "Y": 1.97, "In": 0.66, "I": -0.65}, "mean_basin_volumes_Å3": {"Tl": 33.1, "Y": 16.1, "In": 33.8, "I": 52.2}}, "ground_state": {"method": "r²SCAN+rVV10", "program": "our DFT code", "energy_above_hull_meV_per_atom": 64, "magnetic_order": "none"}, "notes_on_the_results": {"notes": ["The basins leave out 3% of the cell, where the density is under 0.001 electrons per bohr³.", "The remaining notes are on the crystal's structure and ground state.", "The crystal's relaxation moved far from the starting structure."]}, "run_times": {"this_property": ["Our DFT code, r²SCAN+rVV10 single point with Bader charges (10 atoms, 98 k-points): 38 s on 4 vCPUs (Intel Xeon)."]}}